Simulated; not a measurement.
{"formula": "Co3Ni4Ir2", "space_group": "C2/m", "property": "Mössbauer parameters", "of": {"nucleus": "193Ir"}, "method": {"name": "r²SCAN", "program": "dft", "known_error": "These runs use the DFT code's usual PAW data, as the ground state did."}, "notes": ["The hyperfine field rests on the calculated magnetic order, leaves out its orbital and dipolar parts, which can be as large, and isn't given as a value. It has hardly been tested at this nucleus, and may be several times off.", "Spin–orbit coupling is left out, which can move the gradients at and beside Ir. In our tests it moved some heavy elements' by next to nothing, and Bi's in Bi₂Se₃ by over half.", "The gradients are those of the magnetic state, whose order, uneven filling of the orbitals or slight distortion can give a site a gradient or an asymmetry that the structure's symmetry forbids.", "Where the asymmetry is near 1, the signs and Vzz's axis say little.", "The remaining notes are on the crystal's structure and ground state.", "r²SCAN puts the magnetic metals Cr, Fe and Co too low in energy beside many of their compounds, so one that has been made can seem unstable, most of all where that element is among its competing phases.", "The magnetic orders were compared without spin–orbit coupling, which is strong on Ir, and can change which is lowest.", "r²SCAN can give a metal moments that are too large, or that the real one lacks, and can choose the wrong order."], "structure": {"cell": {"a": 8.104, "b": 3.622, "c": 7.612, "beta": 110.31}, "sites": [["Co", "2a", 0, 0, 0], ["Co", "4i", 0.34, 0, 0.4471], ["Ni", "4i", -0.0004, 0, 0.6664], ["Ni", "4i", 0.3328, 0, 0.1112], ["Ir", "4i", 0.3299, 0, 0.7721]], "relaxed_in": "r²SCAN", "starting_structure": "a calculated one from the Alexandria database"}, "values": {"sites": {"Ir": {"isomer_shift_mm_per_s": 0.82, "quadrupole_splitting_mm_per_s": 0.38, "Vzz_1e21_V_per_m2": 2.16, "asymmetry": 0.95, "Vzz_axis": "at 62° to its shortest bond (to Co)", "contact_hyperfine_field_T": null}}}, "ground_state": {"method": "r²SCAN", "program": "dft", "energy_above_hull_meV_per_atom": 28, "magnetic_order": "ferromagnetic"}, "notes_on_the_results": {"notes": ["The parameters are for atoms at rest. Velocities are for the γ ray of 73 keV. The splitting has the sign of eQVzz, for the ground level's tabulated quadrupole moment Q of +751 mb (Stone, IAEA, INDC(NDS)-0833, 2021).", "At Ir the calculation gives a contact hyperfine field of −86.4 T, counted as positive along the crystal's net spin moment.", "By Löwdin's projections in the DFT code, Ir's d orbitals hold 8.12 electrons, and dxy + dx²−y² − (dxz + dyz)/2 − dz² is +0.03, with z along the axis of Vzz. These counts move charge from anions to cations, so they compare only between sites with like neighbours, and to about 0.03 electron. A positive imbalance makes Vzz more positive, but uneven p orbitals, which aren't counted, often outweigh it.", "The isomer shift is against Ir metal, from the density at the nucleus by a straight line that is fitted to the measured shifts of 7 sites. So few sites make the known error itself unsure, and five of them are complex ions, which we calculated in salts of our own choice."]}, "run_times": {"this_property": ["r²SCAN single point with electric field gradients (9 atoms, 3,888 k-points, spin-polarised): 4.9 min on 16 vCPUs (Intel Xeon).", "r²SCAN single point with electric field gradients on a coarser k-mesh as a check (9 atoms, 1,944 k-points, spin-polarised): 66 s on 16 vCPUs (Intel Xeon).", "r²SCAN single point (9 atoms, 864 k-points, spin-polarised): 2.1 min on 16 vCPUs (Intel Xeon).", "Together these used 2.2 vCPU-hours."]}}